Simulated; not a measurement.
{"formula": "Mg3P2", "space_group": "Ia-3", "property": "lattice thermal conductivity", "of": {"temperature_K": 300}, "method": {"name": "the phonons' Boltzmann equation with three-phonon, four-phonon and isotope scattering, and wave-like tunnelling between branches, on forces from r²SCAN", "program": "The DFT code, phono3py 4.13 and FourPhonon 1.3, with our own scripts for the force constants and the isotopes' scattering", "known_error": "In our test of r²SCAN near 300 K on 44 crystals that are bonded in three dimensions, it lay typically 13% above single crystals' measured values and 50% above polycrystals', and one in ten was off by a factor of 2. Our tests used an earlier version of our scripts."}, "notes": ["The conductivity is a mean over directions, for the perfect lattice as it is at 0 K, whether or not that survives to this temperature.", "The force constants were fitted to the forces in 36 randomly displaced supercells, with Born charges found by perturbation theory with r²SCAN.", "The strongest bonds set the cubic forces' share, which says little of a loosely held atom.", "The carriers' medians are weighted by the heat that each mode carries, and that of the free path needn't be the product of the other two. These medians follow whichever modes still carry the heat, so more scattering can raise them.", "Branches are counted from the lowest at each wavevector.", "The phonons' mesh has 125 wavevectors, and a listed mode's share of the heat is that of all its equivalent wavevectors together. The modes nearest Γ also stand for the longer waves that the mesh misses, so their shares, and those of the lowest frequencies, depend on the mesh.", "Tunnelling between branches is in the conductivity, and is left out of the shares of the heat and of the medians.", "The grains' walls are taken to scatter every phonon.", "An element's sites are numbered in the order in which the structure lists them.", "Wavevectors q are in the reciprocal axes of the conventional cell.", "The remaining notes are on the crystal's structure and ground state.", "The gap in r²SCAN is typically 20 to 30% too narrow, by our tests."], "values": {"conductivity_W_per_m_K": 7.1, "isotopically_pure_conductivity_W_per_m_K": 7.1, "conductivity_in_100_nm_grains_W_per_m_K": 4.0, "frequency_below_which_heat_is_carried_in_100_nm_grains_cm-1": {"50%": 75, "90%": 175}, "percent_of_heat_by_the_lowest_three_branches_in_100_nm_grains": 56, "lattice_thermal_diffusivity_mm2_per_s": 4.2, "isochoric_heat_capacity_MJ_per_m3_K": 1.69, "heat_carriers": {"median_free_path_nm": 84, "median_speed_km_per_s": 3.5, "median_lifetime_ps": 20, "percent_of_heat_capacity_that_carries_half_the_heat": 0.54}, "frequency_below_which_heat_is_carried_cm-1": {"50%": 56, "90%": 133}, "percent_of_heat_by_frequency_cm-1": {"0 to 40": 24, "40 to 60": 31, "60 to 80": 15, "80 to 100": 13, "100 to 120": 4, "120 to 140": 3, "140 to 160": 2, "160 to 180": 1, "180 to 200": 1, "over 200": 4}, "percent_of_heat_by_branch": {"1": 30, "2": 21, "3": 22, "4": 2, "5": 1, "6": 5, "7 to 120": 19}, "modes_that_carry_the_most_heat": [{"branch": 3, "at": "q = (1/5, 1/5, 0)", "equivalent_wavevectors": 12, "frequency_cm-1": 57, "speed_km_per_s": 7.0, "lifetime_ps": 24, "percent_of_heat": 14.9}, {"branch": 1, "at": "q = (1/5, 1/5, 0)", "equivalent_wavevectors": 12, "frequency_cm-1": 28, "speed_km_per_s": 3.5, "lifetime_ps": 96, "percent_of_heat": 14.9}, {"branch": 2, "at": "q = (1/5, 1/5, 0)", "equivalent_wavevectors": 12, "frequency_cm-1": 35, "speed_km_per_s": 4.4, "lifetime_ps": 39, "percent_of_heat": 9.6}, {"branch": 1, "at": "q = (2/5, 1/5, 1/5)", "equivalent_wavevectors": 24, "frequency_cm-1": 52, "speed_km_per_s": 3.7, "lifetime_ps": 23, "percent_of_heat": 6.0}, {"branch": 2, "at": "q = (2/5, 1/5, 1/5)", "equivalent_wavevectors": 24, "frequency_cm-1": 54, "speed_km_per_s": 3.5, "lifetime_ps": 18, "percent_of_heat": 4.2}, {"branch": 6, "at": "q = (2/5, 1/5, 1/5)", "equivalent_wavevectors": 24, "frequency_cm-1": 97, "speed_km_per_s": 4.7, "lifetime_ps": 10, "percent_of_heat": 4.2}, {"branch": 3, "at": "q = (2/5, 0, 0)", "equivalent_wavevectors": 6, "frequency_cm-1": 75, "speed_km_per_s": 6.5, "lifetime_ps": 17, "percent_of_heat": 3.8}, {"branch": 1, "at": "q = (2/5, 2/5, 0)", "equivalent_wavevectors": 12, "frequency_cm-1": 55, "speed_km_per_s": 3.2, "lifetime_ps": 26, "percent_of_heat": 2.4}], "heat_capacity_weighted_anharmonic_linewidth_percent_of_frequency": 1.1, "cubic_forces_at_classical_thermal_displacements_percent_of_harmonic": 19, "four_phonon_percent_of_heat_carrying_phonons_scattering": 3, "tunnelling_percent_of_conductivity": 8}, "structure": {"cell": {"a": 12.011}, "sites": [["Mg", "48e", 0.1038, 0.1362, 0.6299], ["P", "8a", 0, 0, 0], ["P", "24d", 0.2737, 0, 0.25]], "relaxed_in": "r²SCAN", "starting_structure": "a measured one from the Crystallography Open Database"}, "ground_state": {"method": "r²SCAN", "program": "dft", "energy_above_hull_meV_per_atom": 0, "magnetic_order": "none"}, "notes_on_the_results": {"notes": ["The isotopes' scattering is by Tamura's formula, with each atom's density of modes from our own sum over 8,333 wavevectors, in place of phono3py's widths. The Boltzmann equation's time includes two further solutions that were made as checks.", "The conductivity may not be converged, since in the relaxation-time approximation it changes by 11% between a coarser mesh of phonons and this one.", "The conductivity would be 3% higher without four-phonon scattering, and unchanged in the relaxation-time approximation.", "Our own correction for the longest sound waves, which phono3py's mesh samples poorly, gives 19% of the conductivity.", "Tunnelling isn't calculated again for the mean values without four-phonon scattering, with one isotope of each element and in grains, but is held at 0.56 W/(m K).", "By the fitted force constants, the lowest optical mode at Γ is 103 cm⁻¹, with 56% of its kinetic energy on P (45% on P1 and 11% on P2) and 44% on Mg; and the lowest mode of the waves that double the cell, at N, is 67 cm⁻¹, moving the atoms mostly across the wavevector, with 53% of its kinetic energy on Mg and 47% on P (34% on P2 and 14% on P1).", "A separate calculation of its harmonic spectrum, by frozen waves, found no imaginary mode at its own wavevectors."]}, "run_times": {"this_property": ["Drawing of randomly displaced supercells: 3 s on 4 vCPUs (AMD EPYC).", "r²SCAN single point, 40 runs: from 12 s (120 atoms, 2 k-points) to 74 s (200 atoms, 2×2×2 k-mesh) on 16 vCPUs (AMD EPYC), summing to 20 min.", "r²SCAN DFPT permittivity and Born charges with their ground state (40 atoms, 3×3×3 k-mesh, further k-points of its own for the field's response): 58 s on 16 vCPUs (AMD EPYC).", "phono3py and FourPhonon, phonon Boltzmann transport with three-phonon scattering and randomly sampled four-phonon processes, after a fit of force constants to given forces (40 atoms, 125 three-phonon q-points): 5.6 min on 16 vCPUs (Intel Xeon).", "Together these used 7.2 vCPU-hours."]}}